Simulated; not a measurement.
{"formula": "ScFe3C", "space_group": "Pm-3m", "property": "Bader charges", "method": {"name": "r²SCAN, with Bader's analysis of the density", "program": "our DFT code", "known_error": "In our tests on over 100 crystals, our DFT code's and VASP's mean charges of an element differed by 0.01 e in the median, and by about 0.3 e at most, in perchlorates, where our DFT code's match a calculation with all the electrons."}, "notes": ["A Bader charge is not an oxidation state: in a salt it's usually smaller, and in an alloy it also counts how the atoms share the space.", "Our own script averages the atoms' charges, and gives any maximum of the density on a bond between two like atoms of a non-metal or metalloid to those atoms.", "Electrons between the atoms, as in an electride, count as an atom's unless the density has a maximum there.", "The remaining notes are on the crystal's structure and ground state.", "r²SCAN puts the magnetic metals Cr, Fe and Co too low in energy beside many of their compounds, so one that has been made can seem unstable, most of all where that element is among its competing phases.", "A non-collinear magnetic order, of which none was calculated, may be lower.", "r²SCAN can give a metal moments that are too large, or that the real one lacks, and can choose the wrong order."], "caution": "The crystal's structure or ground state is in some doubt; see the notes after the results.", "values": {"mean_charges_e": {"Sc": 1.48, "Fe": 0.02, "C": -1.54}, "mean_basin_volumes_Å3": {"Sc": 10.3, "Fe": 13.3, "C": 9.8}}, "structure": {"cell": {"a": 3.915}, "sites": [["Sc", "1a", 0, 0, 0], ["Fe", "3c", 0, 0.5, 0.5], ["C", "1b", 0.5, 0.5, 0.5]], "relaxed_in": "r²SCAN", "starting_structure": "a calculated one from the Alexandria database"}, "ground_state": {"method": "r²SCAN", "program": "our DFT code", "energy_above_hull_meV_per_atom": 243, "magnetic_order": "antiferromagnetic", "kind_of_order_is_decided_in_this_method": false}, "notes_on_the_results": {"notes": ["The remaining notes are on the crystal's structure and ground state.", "The magnetic order is undecided, since the lowest states are too close to rank with confidence.", "In its magnetic order, a distortion strains the crystal by up to 2.5%, which is averaged out in the structure that is given."]}, "run_times": {"this_property": ["Our DFT code, r²SCAN single point with Bader charges (10 atoms, 9×9×9 k-mesh, spin-polarised): 24 s on 16 vCPUs (AMD EPYC)."]}}